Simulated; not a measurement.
{"property": "capture of carriers at a defect's level", "host": "β-Ga₂O₃", "formula": "Ga2O3", "space_group": "C2/m", "defect": "Al on a site of Ga next to a vacancy of Ga", "symbol": "Al_Ga–v_Ga", "level": "(0/-1)", "lies_on": "site 1 of Ga's 2 kinds (4 O at a mean 1.84 Å in the crystal) and site 1 of Ga's 2 kinds (4 O at a mean 1.84 Å in the crystal)", "method": "Every value is calculated by DFT, and not measured, in our plane-wave PAW DFT code. Each is under its method's name: the screened hybrid HSE06; DD-r²SCAN, which is r²SCAN with a share of 1/ε∞ = 0.265 of unscreened exact exchange; the middle-range hybrid HISS; or plain r²SCAN, whose gap is too narrow. The cell has 170 sites, on r²SCAN's lattice, with one mean-value k-point and smooth cutoffs centred on 510 eV (HSE06 and HISS) and 540 eV (DD-r²SCAN and r²SCAN). Each charge's start came from a search of many sites, shapes and spins in r²SCAN and HSE06, on an earlier build, or from further HSE06 relaxations that bettered it. HSE06 relaxed those starts. To find two states that a downhill path joins, one charge's structure is then given the other charge and relaxed. Each method relaxed both states at those spins, and followed each along the line through the minima, with closed shells kept unpolarised. Lower electronic states were searched for at both minima's structures, and not at the other points. The points take a looser SCF tolerance than the default, which moved a test's energy by under 0.2 meV. Where the carrier leaves its orbital on the defect, the difference of the two curves is extended as a straight line. Levels have Kumagai and Oba's correction (Phys. Rev. B 89, 195205), and count from that method's own band edges. The ions beyond the cell are added, as a second vibration that a point charge displaces, to the relaxation energies, Huang–Rhys factors, light, barriers and cross-sections. Cross-sections follow Alkauskas, Yan and Van de Walle (Phys. Rev. B 90, 075202), on each method's anharmonic curves. All take HSE06's electron–phonon coupling with the bands within 26 meV of the edge, uncorrected for the cell's charge, and a point charge's Sommerfeld factor at HSE06's harmonic mean mass. That analysis is by our own code. There is no spin–orbit coupling, dispersion term, vibrational entropy or narrowing of the gap by vibrations.", "lab_check": {"result": "This kind missed most of the marks that were set before it was compared with measurements. Only its levels passed. The figures are HSE06's, mostly for Si, Ge and GaN, and no gate oxide or silicon nitride was checked.", "levels": "Passed in HSE06 and DD-r²SCAN, and missed in the other two. 55 of 57 were found, and missed by 0.13 eV on average (10% of the gap), and by up to 0.67. DD-r²SCAN's missed by 0.13, HISS's by 0.18 and r²SCAN's by 0.28. Differences within a host missed by 0.14 eV, which is 90% of their mean size, though those over 0.2 eV had the right sign in 93% of pairs. The only three in oxides (Ga₂O₃ and ZnO) were all about 0.4 eV too shallow (34 to 71% of their depth). HSE06's gaps of GaN and AlN are 8% too narrow, and the other hybrids' 5 to 16% too wide. Oxides' gaps may be further off.", "relaxation_energies": "Missed. 20 were too large by 0.17 eV on average (53% of the measured mean), as an offset and not a factor, and the other hybrids' were larger still. In GaN about 0.07 eV of that comes from how the measured ones are defined. Changes within a host were good to 28%, and those over 0.1 eV had the right sign in 96% of pairs. Ten phonon energies were 37% too low, largely as they leave out the ions beyond the cell.", "light": "Missed. All 16 energies were too low, by 0.45 eV on average (17%; DD-r²SCAN's missed by 12% and HISS's by 11%) and by up to 1.3 in ZnO, though changes over 0.2 eV within a host all had the right sign. Ten widths in GaN were within 11% on average, but their order was unreliable.", "cross_sections": "Missed badly. 30 of 44 got a value. The 16 that release under three times their relaxation energy were off by a median factor of 10, and by up to 10⁵. The other 14 were off by a median factor of about 6,000, and by up to 10¹⁰ or more, nearly all too low, as were all 7 at attractive centres.", "barriers": "Missed. The cross-sections' own had a value for only 11, which missed by 0.02 eV on average, or as much as their size. Of the 16 classical barriers on the curves, 8 were under 0.1 eV, and the rest were 0.12 to 2.3 eV. So a high barrier or a small cross-section here doesn't show that the real capture is slow."}, "known_error": "A random sample, of 69 levels of 25 defects, was repeated in HSE06 in a cell about twice as large, at one k-point. In gaps over 2 eV the levels moved by 0.3% of the gap on average, the relaxation energies by 1.5% of their mean and the barriers by 5% of theirs. In narrower gaps those were 1.3%, 7% and 27%, the last mostly in a few cases. Cross-sections typically moved under twofold, but at worst by over 10⁵ (in Ge). By the later, fuller set of those repeats, about one in nine distances between the minima, and one in seven Huang–Rhys factors, moved by 10% or more. Searching 26 crossings in all coordinates changed their barriers by about 20% of their mean, and lowered 5 by over 0.1 eV. In a small cell, VASP's HSE06 repeated 172 sums of the two relaxation energies to 0.3% of their mean in the wider gaps, and to 0.5% in the narrower. In one more it ended in another electronic state, and was 55% higher. A barrier that rests on an extended curve is rough. Searching 61 defects again, with three times the random moves, found a lower state at 7 of their 183 stable charges (4%).", "definitions": "Q is the mass-weighted distance along the straight line from the higher charge's minimum (x = 0) to the lower's (x = 1). A charge's relaxation energy is its energy at the other's structure above its own minimum. Its phonon energy is from the cell's curvature along Q about that minimum, and its Huang–Rhys factor counts the phonons in its relaxation. A barrier on the curves is the least classical energy at which the two states meet, with the carrier at its band's edge. Tunnelling or a crossing off the line can make a real activation energy far lower, and a repulsive centre's field adds to it. Marcus's is (released − λ)²/4λ, for the mean relaxation energy λ, where the two are within twofold. A capture is inverted if it releases more than the final charge's relaxation energy. Light's energies are vertical ones, between the level and that band's edge. They're given where they lie in the gap and both charges keep the carrier on the defect, and don't show that it glows. A width is at half height, for a Gaussian. It takes one vibration along the line for all those in the cell, and so is narrower than they would give wherever soft and stiff ones both take part. A cross-section is for direct capture by many phonons alone, into one final structure, and is the coefficient over √(3kT/m), with the density-of-states mass. It leaves out capture through excited or hydrogen-like states, other vibrations, Auger capture and light, so a real one can be far larger. The carrier is taken to be in its band, though many oxides trap holes by themselves. A host's atom between the sites, with an empty site beside it, has sometimes just swung aside by about 1 Å, with its bonds whole. A small v is a vacancy.", "notes_with_values_in_HSE06_unless_they_name_another_method": ["In this host HSE06 traps a hole with no defect, about 0.24 eV from its band's edge. So a defect binds one only by as much as its level is deeper than that.", "Some of these results are doubtful; see the notes after them."], "band_gap_eV": {"HSE06": 4.21, "DD-r²SCAN": 5.54, "HISS": 5.39, "r²SCAN": 3.02}, "level_above_valence_band_eV": {"HSE06": 1.28, "DD-r²SCAN": 1.99, "HISS": 1.77, "r²SCAN": 0.52}, "distance_between_the_minima_u½Å": {"HSE06": 2.35, "DD-r²SCAN": 2.37, "HISS": 2.43, "r²SCAN": 2.1}, "longest_move_of_an_atom_Å": {"HSE06": 0.21, "DD-r²SCAN": 0.22, "HISS": 0.23, "r²SCAN": 0.18}, "part_of_each_relaxation_energy_from_ions_beyond_the_cell_eV": 0.3, "states": [{"charge": 0, "net_spin_μB": 1, "structure_in_HSE06": "One Al lies between the sites, with 6 O at 1.84 to 1.97 Å. A 4-fold site of Ga is empty, 1.81 Å from the Al. A 4-fold site of Ga is empty, 1.81 Å from the Al. The two empty sites are 3.61 Å apart.", "relaxation_is_a_rough_one_from_an_extended_curve_in": "r²SCAN", "relaxation_energy_eV": {"HSE06": 1.07, "DD-r²SCAN": 1.29, "HISS": 1.39, "r²SCAN": 0.78}, "phonon_energy_meV": {"HSE06": 40, "DD-r²SCAN": 42, "HISS": 42, "r²SCAN": 35}, "Huang_Rhys_factor": {"HSE06": 23.0, "DD-r²SCAN": 28.0, "HISS": 30.0, "r²SCAN": 17.0}}, {"charge": -1, "net_spin_μB": 2, "structure_in_HSE06": "One Al lies between the sites, with 6 O at 1.91 to 1.98 Å. A 4-fold site of Ga is empty, 1.80 Å from the Al. A 4-fold site of Ga is empty, 1.80 Å from the Al. The two empty sites are 3.61 Å apart.", "relaxation_energy_eV": {"HSE06": 1.49, "DD-r²SCAN": 1.67, "HISS": 1.77, "r²SCAN": 1.0}, "phonon_energy_meV": {"HSE06": 43, "DD-r²SCAN": 44, "HISS": 45, "r²SCAN": 40}, "Huang_Rhys_factor": {"HSE06": 32.0, "DD-r²SCAN": 35.0, "HISS": 37.0, "r²SCAN": 21.0}}], "electron_capture": {"reaction": "Al_Ga–v_Ga(0) + e⁻ → Al_Ga–v_Ga(-1)", "centre": "neutral", "energy_released_eV": {"HSE06": 2.93, "DD-r²SCAN": 3.55, "HISS": 3.62, "r²SCAN": 2.5}, "barrier_rests_on_an_extended_curve_in": "HSE06, DD-r²SCAN, HISS and r²SCAN", "barrier_on_the_curves_eV": {"HSE06": "0.2 to 0.4, by whether the extension is straight or follows the carrier's eigenvalue, whose 0.2 is usually the nearer", "r²SCAN": "0.3 to 0.8, by whether the extension is straight or follows the carrier's eigenvalue, whose 0.3 is usually the nearer"}, "Marcus's_barrier_eV": {"HSE06": 0.53, "DD-r²SCAN": 0.72, "HISS": 0.66, "r²SCAN": 0.73}, "emitted_light_eV": {"HSE06": 1.44, "DD-r²SCAN": 1.88, "HISS": 1.85, "r²SCAN": 1.5}, "its_width_at_0_K_eV": {"HSE06": 0.6, "DD-r²SCAN": 0.72, "HISS": 0.75, "r²SCAN": 0.48}, "absorbed_light_that_frees_the_carrier_eV": {"HSE06": 4.01, "DD-r²SCAN": 4.85, "HISS": 5.01}, "doubts_on_the_cross_section": "The coupling along the line is very weak, as it is where symmetry forbids it, so other vibrations, or a band just past the edge, may carry the capture.", "direct_multiphonon_cross_section_at_300_K_cm²": {"DD-r²SCAN": "under 1e-24", "HISS": "under 1e-24"}, "in_HSE06": {"coupling_eV_per_u½Å": 0.0002, "coupling_taken_at": "Al_Ga–v_Ga(0)", "Sommerfeld_factor_at_300_K": 1.0}}, "hole_capture": {"reaction": "Al_Ga–v_Ga(-1) + h⁺ → Al_Ga–v_Ga(0)", "centre": "attractive", "energy_released_eV": {"HSE06": 1.28, "DD-r²SCAN": 1.99, "HISS": 1.77, "r²SCAN": 0.52}, "barrier_rests_on_an_extended_curve_in": "HSE06, DD-r²SCAN, HISS and r²SCAN", "barrier_on_the_curves_eV": {"HSE06": 0.0, "DD-r²SCAN": 0.08, "HISS": 0.04, "r²SCAN": 0.02}, "Marcus's_barrier_eV": {"HSE06": 0.0, "DD-r²SCAN": 0.04, "HISS": 0.01, "r²SCAN": 0.04}, "emitted_light_eV": {"HSE06": 0.2, "DD-r²SCAN": 0.7, "HISS": 0.38}, "absorbed_light_that_frees_the_carrier_eV": {"HSE06": 2.77, "DD-r²SCAN": 3.66, "HISS": 3.54, "r²SCAN": 1.52}, "doubts_on_the_cross_section": "A value over 1.1e-14 cm² passes what s-wave scattering allows at 300 K, so it only shows that the capture is very fast.", "direct_multiphonon_cross_section_at_300_K_cm²": {"HSE06": 2.7e-13, "DD-r²SCAN": 3.5e-14, "HISS": 1.2e-13, "r²SCAN": 1.1e-13}, "its_range_among_the_hybrids_in_decades": 0.9, "in_HSE06": {"coupling_eV_per_u½Å": 0.02, "coupling_taken_at": "Al_Ga–v_Ga(0)", "Sommerfeld_factor_at_300_K": 28.0, "coefficient_at_300_K_cm³_per_s": 1.6e-06, "cross_section_cm²": {"150 K": 5.7e-13, "450 K": 1.6e-13}, "its_activation_energy_near_300_K_eV": -0.03}}, "agreement_between_methods": {"the_level_lies": {"in the gap's lower half": "HSE06, DD-r²SCAN, HISS and r²SCAN"}, "the_lower_barrier_on_the_curves_is": {"the hole's": "DD-r²SCAN and HISS"}, "the_electron's_capture_is": {"inverted": "HSE06, DD-r²SCAN, HISS and r²SCAN"}, "the_hole's_capture_is": {"inverted": "HSE06, DD-r²SCAN and HISS", "not inverted": "r²SCAN"}, "range_of_λ_among_the_hybrids_as_percent_of_its_mean": 20}, "atoms_in_HSE06": {"orbital_that_takes_the_carrier": "By Löwdin's projections at x = 0.5 and one k-point, which can make like atoms differ, it has 44% on O3 (mostly p) and 43% on O4 (mostly p), and 1% on the half of the atoms that is furthest from the defect.", "bonds_and_near_distances_that_change_most_Å_from_0_to_-1": ["O3–O4 2.23 → 2.63", "Ga4–O3 2.025 → 1.912", "O6–O3 3.169 → 3.058", "O5–O4 3.176 → 3.065", "O4–Ga3 2.022 → 1.912", "O4–O1 2.861 → 2.769", "O1–Al1 1.842 → 1.911", "O2–Al1 1.842 → 1.910", "Ga2–O3 1.876 → 1.819", "Ga1–O4 1.874 → 1.819"], "shortest_distances_between_a_vacancy's_neighbours_Å": ["O–O 2.86 → 2.77 (3.04 in the perfect crystal)", "O–O 2.86 → 2.77 (3.04 in the perfect crystal)", "O–O 2.80 → 2.88 (2.96 in the perfect crystal)", "O–O 2.80 → 2.88 (2.96 in the perfect crystal)", "O–O 2.88 → 2.88 (2.96 in the perfect crystal)", "O–O 2.88 → 2.88 (2.96 in the perfect crystal)"], "columns": "atom | place at x = 0, in Å from the defect's middle | move to x = 1, in Å | moments at x = 0 and 1, in μB | Bader charges likewise", "nearest_atoms": ["Al1 | 0.00 0.08 0.00 | 0.00 -0.13 0.00 | 0.00 0.00 | 2.59 2.59", "O1 | 0.32 1.35 -1.29 | 0.00 -0.01 0.02 | 0.01 0.01 | -1.44 -1.42", "O2 | -0.33 1.35 1.29 | 0.00 -0.01 -0.02 | 0.01 0.01 | -1.44 -1.42", "O3 | -0.26 -1.50 1.09 | -0.07 0.07 0.19 | -0.47 0.01 | -1.11 -1.42", "O4 | 0.26 -1.50 -1.08 | 0.07 0.07 -0.19 | -0.46 0.01 | -1.11 -1.42", "O5 | -1.20 -0.03 -3.50 | -0.03 0.00 -0.02 | 0.88 0.87 | -0.72 -0.73", "O6 | 1.20 -0.05 3.50 | 0.03 -0.01 0.02 | 0.88 0.87 | -0.72 -0.73", "O7 | 1.96 -0.04 0.21 | 0.01 -0.01 0.00 | 0.00 0.00 | -1.44 -1.44", "O8 | -1.96 -0.04 -0.21 | -0.01 -0.01 -0.01 | 0.00 0.00 | -1.44 -1.44", "Ga1 | -0.74 -2.98 -1.63 | 0.07 0.08 0.01 | -0.01 0.00 | 1.99 1.99", "Ga2 | 0.74 -2.99 1.64 | -0.07 0.08 -0.01 | -0.01 0.00 | 1.99 1.98", "Ga3 | 2.28 -1.53 -1.05 | -0.05 0.00 -0.05 | -0.01 0.00 | 2.03 2.03", "Ga4 | -2.28 -1.53 1.06 | 0.06 0.00 0.05 | -0.01 0.00 | 2.03 2.03"]}, "curves_in_HSE06": {"columns": "x | Q in u½Å | the cell's energy in eV above its own minimum, of Al_Ga–v_Ga(0) | of Al_Ga–v_Ga(-1). Brackets mark a point that the curve leaves out, as one charge's electrons are changing their state there or before it, and a dash one that wasn't obtained.", "points": ["-1.40 | -3.29 | (2.149) | (4.595)", "-1.06 | -2.49 | 1.423 | (3.247)", "-0.72 | -1.70 | 0.624 | (2.365)", "-0.38 | -0.88 | 0.158 | (1.800)", "0.00 | 0.00 | 0.000 | 1.196", "0.25 | 0.59 | 0.063 | 0.691", "0.50 | 1.18 | 0.242 | 0.307", "0.75 | 1.76 | 0.511 | 0.076", "1.00 | 2.35 | (0.775) | 0.000", "1.34 | 3.15 | (1.004) | 0.137", "1.71 | 4.02 | – | 0.595", "2.09 | 4.92 | – | 1.395", "2.50 | 5.88 | – | 2.594"]}, "host_crystal": {"primitive_cell_Å": ["0.0000 3.0398 0.0000", "-1.3888 0.0000 5.6410", "6.1283 -1.5199 0.0022"], "supercell_matrix": [[-2, -2, -1], [-4, 1, 0], [1, -1, -2]], "nearest_image_Å": 12.6, "means_over_directions_in_r²SCAN": {"optical_permittivity": 3.78, "static_permittivity": 11.0, "mean_longitudinal_optical_phonon_meV": 80}, "masses_of_one_band_and_valley_in_HSE06": {"electron": {"density_of_states": 0.27, "harmonic_mean": 0.27}, "hole": {"density_of_states": 3.7, "harmonic_mean": 3.6}}}, "notes_on_the_results": {"notes_with_values_in_HSE06_unless_they_name_another_method": ["This Al_Ga–v_Ga(0) lies 0.24 eV above the lowest that was found at that charge, which lies on site 1 of Ga's 2 kinds (4 O at a mean 1.84 Å in the crystal) and site 2 of Ga's 2 kinds (6 O at a mean 2.00 Å in the crystal). The level between the two charges' lowest states, which needs a change of site, is at 1.52 eV from the valence band's edge.", "In Al_Ga–v_Ga(0), Al has left its site.", "Al_Ga–v_Ga(0) is never the lowest charge (a negative U), by at least 0.07 eV: +1 and -1 are equal at 1.59 eV from the valence band's edge, though their lowest states and its own aren't all on one kind of site.", "Al_Ga–v_Ga(0) has opposed moments, and may be a broken-symmetry stand-in for its true spin state.", "In Al_Ga–v_Ga(-1), Al has left its site.", "In the search for starts this pair at 0 lay above its separated parts at every Fermi level, so there it isn't bound, and would last only while they can't move.", "In HSE06, DD-r²SCAN, HISS and r²SCAN Al_Ga–v_Ga(-1) changes its electronic state on the way to the conduction band, probably as its remaining hole hops to the carrier's atom. Its curve is extended from before that change.", "In HSE06 and DD-r²SCAN the carrier changes its orbital on the defect between the minima. The curves keep to one orbital, so barriers beyond that change are less sure."]}, "run_times": ["HSE06 relaxation and search for lower electronic states in our DFT code, 4 runs (169 atoms): 25 to 45 s each on one H100.", "HSE06 in our DFT code: both charges' relaxations, the points of both curves, and the searches for lower electronic states (169 atoms): 435 s on one H100.", "HSE06 relaxation of the perfect supercell, and band edges in the primitive cell, in our DFT code (170 atoms): 19 s on one H200.", "HSE06 electron–phonon couplings with the band edges in our DFT code (169 atoms): 233 s on one H100.", "DD-r²SCAN in our DFT code: both charges' relaxations, the points of both curves, and the searches for lower electronic states (169 atoms): 425 s on one H100.", "DD-r²SCAN relaxation of the perfect supercell, and band edges in the primitive cell, in our DFT code (170 atoms): 17 s on one H200.", "HISS in our DFT code: both charges' relaxations, the points of both curves, and the searches for lower electronic states (169 atoms): 396 s on one H100.", "HISS relaxation of the perfect supercell, and band edges in the primitive cell, in our DFT code (170 atoms): 51 s on one H200.", "r²SCAN in our DFT code: both charges' relaxations, the points of both curves, and the searches for lower electronic states (169 atoms): 2,009 s on 32 vCPUs (AMD EPYC 9755).", "r²SCAN relaxation of the perfect supercell, and band edges in the primitive cell, in our DFT code (170 atoms): 20 s on 32 vCPUs (AMD EPYC)."]}